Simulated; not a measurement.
{"formula": "MnTa2Se4", "space_group": "C2/m", "property": "surface energy and work function", "of": {"face": "(0 0 1)", "terminations": ["Se, with Mn at 0.12 Å and Ta at 1.93 Å beneath it as cut", "Se, with Ta at 1.93 Å beneath it as cut"]}, "method": {"name": "r²SCAN on a slab", "program": "dft", "known_error": "In our r²SCAN tests on four faces of Fe and Ni, work functions were 0.25 to 1.0 eV too low, and Fe's mean surface energy matched measurement; other magnets' are untested."}, "notes": ["The slab was started in the crystal's magnetic order, and no other was tried at the face.", "The surface stress is rough: in our test on one face of a metal, it went from 0.8 to 1.9 N/m with the mesh and the thickness.", "The moments are sizes, for each element's outermost atoms, however deep those lie. Each is within a sphere whose radius is about 0.4 of its atom's shortest bond, so a change in that bond at the face changes the value by that alone.", "The cut isn't flat, but goes round some atoms.", "The cut breaks 12.1 Mn–Se (2.61 to 2.72 Å), 8.1 Ta–Se (2.84 Å) and 4.0 Mn–Ta (3.30 Å) bonds per nm², for the two new faces together.", "The slab's two sides differ, so its energy and stress are their means, and any pair of numbers is in the order of the terminations.", "The slab is bare and stoichiometric. A learned potential (PET-OMat) chose its cut and starting positions, from which r²SCAN relaxed it, with its middle held. A reconstruction may have been missed, and no other thickness was tried.", "The values leave out spin–orbit coupling.", "The remaining notes are on the crystal's structure and ground state.", "A non-collinear magnetic order, of which none was calculated, may be lower.", "Without a U, r²SCAN can turn an insulating sulfide or selenide with moments into a metal, as r²SCAN did GaV₄S₈ in our tests, though most such metals had no gap in HSE06 either.", "r²SCAN can give a metal moments that are too large, or that the real one lacks, and can choose the wrong order."], "values": {"mean_surface_energy_J_per_m2": 0.96, "work_function_eV": [4.2, 5.76], "mean_tensile_surface_stress_averaged_over_directions_N_per_m": 0.1, "outer_atoms_move_out_from_slab_middle_A": [{"Se": -0.01}, {"Se": -0.04}], "moment_within_spheres_of_topmost_atoms_μB": [{"Mn": 4.31}, {"Mn": 4.25}], "their_moment_within_spheres_in_the_crystal_μB": [{"Mn": 4.24}, {"Mn": 4.24}]}, "structure": {"cell": {"a": 14.242, "b": 3.485, "c": 6.315, "beta": 115.18}, "sites": [["Mn", "2a", 0, 0, 0], ["Ta", "4i", 0.2534, 0, 0.3175], ["Se", "4i", 0.1053, 0, 0.4536], ["Se", "4i", 0.3572, 0, 0.0203]], "relaxed_in": "r²SCAN", "starting_structure": "a calculated one from the Alexandria database", "slab": {"atoms": 28, "thickness_A": 11.4, "surface_cell": {"a": 6.97, "b": 7.33, "gamma": 103.8}}}, "ground_state": {"method": "r²SCAN", "program": "dft", "energy_above_hull_meV_per_atom": 23, "magnetic_order": "antiferromagnetic"}, "run_times": {"this_property": ["The learned potential PET-OMat, first guess at the structure, which DFT may not use (14 atoms): 14 s on 4 vCPUs (AMD EPYC).", "The learned potential PET-OMat, screening and relaxations of candidate slabs, 3 runs (at most 96 atoms): from 64 s (1 face) to 4.3 min (15 faces) on 16 vCPUs, summing to 6.8 min.", "r²SCAN relaxation in a fixed cell, 4 runs (28 atoms, 30 k-points, spin-polarised, cell with vacuum): from 89 s (5 steps) to 5.2 min (7 steps) on 16 vCPUs (Intel Xeon), summing to 16 min.", "r²SCAN single point, 7 runs (spin-polarised): from 44 s (14 atoms, 768 k-points) to 4.3 min (28 atoms, 64 k-points, cell with vacuum) on 16 vCPUs, summing to 14 min.", "Together these used 9.7 vCPU-hours.", "These runs were for 4 cuts of its faces together."]}}